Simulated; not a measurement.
{"formula": "MnHf(SO4)3", "space_group": "R3c", "property": "lattice thermal conductivity", "of": {"temperature_K": 300}, "method": {"name": "the phonons' Boltzmann equation with three-phonon, four-phonon and isotope scattering but none by spins, and wave-like tunnelling between branches, on forces from r²SCAN+U", "program": "The DFT code, phono3py 4.13 and FourPhonon 1.3, with our own scripts for the force constants", "known_error": "In our tests near 300 K, some in PBEsol, crystals that were too anharmonic for this method or had imaginary modes came out at 0.3 to 4 times the measured value."}, "notes": ["The crystal is taken as perfectly ordered, and any mixing of its elements on one kind of site, as in a solid solution, would usually lower the conductivity, and greatly if their masses differ widely.", "The forces are those of the antiferromagnetic state that was calculated, at 0 K. Heat that the spins carry is left out, and so is their scattering of phonons. That scattering would lower the lattice's part, above all where the spins are disordered. In our test at 300 K, MnF₂, MnO and MnTe, and NiO and Fe₂O₃ with a U, came out at 0.7 to 1.4 times their measured conductivities, but Cr₂O₃ at 3.4 times.", "An element's sites are numbered in the order in which the structure lists them.", "Wavevectors q are in the reciprocal axes of the conventional cell.", "The values leave out spin–orbit coupling.", "The remaining notes are on the crystal's structure and ground state.", "In our tests on oxides of divalent Mn or Ni, the gap in r²SCAN with a U was mostly too narrow, by up to 1.8 eV.", "r²SCAN+U can choose the wrong magnetic order, or give one to a crystal that really has none."], "caution": "Some of these results are doubtful; see the notes after them.", "structure": {"cell": {"a": 8.633, "c": 23.951}, "sites": [["Mn", "6a", 0, 0, 0.0066], ["Hf", "6a", 0, 0, 0.2068], ["S", "18b", 0.0474, 0.3787, 0.273], ["O", "18b", 0.0636, 0.2228, 0.5611], ["O", "18b", 0.0566, 0.2162, 0.2558], ["O", "18b", 0.1251, 0.4669, 0.6227], ["O", "18b", 0.171, 0.4521, 0.3223]], "relaxed_in": "r²SCAN+U (U = 1.7 eV on Mn)", "starting_structure": "a guess, made by putting other elements into another crystal's structure, and relaxing or resizing it with learned potentials"}, "values": {"conductivity_W_per_m_K": null}, "ground_state": {"method": "r²SCAN+U", "program": "dft", "energy_above_hull_meV_per_atom": 0, "magnetic_order": "antiferromagnetic"}, "notes_on_the_results": {"notes": ["The conductivity isn't settled, since the calculation gives its phonons a mean width of 27.5% of their frequencies, counting none as over 100%, which is too wide for the method, whose limit is 8%. That width may be the method's error, since the crystal has stiff bonds, with phonons up to 1343 cm⁻¹, and where such bonds swing, as in a molecular ion, this method can overstate four-phonon scattering. Without four-phonon scattering, whose calculated rates are unsure once they are so high, the mean width would be 6.2%. The fitted force constants give no imaginary phonon.", "The solution itself came to 0.81 W/(m K), as a mean over directions. That and the figures below may be far off, and count as no values. In our tests, crystals that were too anharmonic mostly came out at 0.4 to 0.9 times their measured conductivities, but CuI at 4 times. The force constants were fitted to the forces in 48 randomly displaced supercells, with Born charges found by perturbation theory with PBEsol+U, on the crystal as relaxed in that, with a U of 3.9 eV on Mn.", "By direction, the solution came to 0.79 W/(m K) in the plane of a and b, and 0.85 along c.", "The heat capacity is 1.77 MJ/(m³ K). In displacements as large as classical thermal motion's, the cubic forces are 13% of the harmonic ones. The strongest bonds set that figure, which says little of a loosely held atom. Over all the modes, most of which carry little heat, the phonons' widths are on average 27.5% of their frequencies, and would be 6.2% without four-phonon scattering. Four-phonon collisions make 57% of the scattering of those that carry the heat.", "Half of the heat is carried by phonons below 89 cm⁻¹, and nine tenths below 339, in a spectrum that reaches 1343 and whose widest gap runs from 655 to 965. Half is carried by free paths of over 0.42 nm, in modes that hold 5.1% of the heat capacity. Half is carried by phonons that are faster than 1.8 km/s, and half by those that live longer than 0.34 ps. These medians follow whichever modes still carry the heat, so more scattering can raise them.", "By frequency, in steps of 100 cm⁻¹ from zero, the shares of the heat are 53, 21, 12, 5, 4 and 1%, with 4% above 600. By branch, counted from the lowest at each wavevector, the first 6 carry 30, 9, 3, 1, 0 and 1%, and the other 96 together 56%.", "These are the 8 modes with the largest shares of the heat on this mesh of 225 wavevectors, each with its number of equivalent wavevectors, its frequency, speed and lifetime, and their joint share: branch 1 at q = (1/5, 0, 1/3), ×6, 27 cm⁻¹, 4.7 km/s, 1.8 ps, 14.3%; branch 1 at q = (0, 1/5, 1/3), ×6, 18 cm⁻¹, 3.0 km/s, 2.0 ps, 6.2%; branch 2 at q = (0, 0, 1/3), ×2, 18 cm⁻¹, 3.8 km/s, 2.0 ps, 1.9%; branch 1 at q = (0, 0, 1/3), ×2, 18 cm⁻¹, 3.8 km/s, 2.0 ps, 1.9%; branch 1 at q = (1/5, 0, 0), ×6, 24 cm⁻¹, 3.1 km/s, 0.37 ps, 1.5%; branch 1 at q = (0, 1/5, 2/3), ×6, 22 cm⁻¹, 2.5 km/s, 0.83 ps, 1.3%; branch 2 at q = (1/5, 0, 0), ×6, 29 cm⁻¹, 3.5 km/s, 0.25 ps, 1.3%; branch 2 at q = (1/5, 0, 1/3), ×6, 33 cm⁻¹, 3.0 km/s, 0.38 ps, 1.2%. The modes nearest Γ also stand for the longer waves that the mesh misses, so their shares, and those of the lowest frequencies, depend on the mesh. The four-phonon rates are sampled at random, so the lifetime and share of a mode that is scattered mostly that way can be far off.", "It would be 37% higher without four-phonon scattering, the same with one isotope of each element, and the same by relaxation times. Tunnelling between modes gives 87% of it, or 0.70 W/(m K), which is left out of the shares of the heat above. In grains of 100 nm, whose walls scatter every phonon, it is 0.81 W/(m K), or 100% as much. That includes 0.70 W/(m K) of tunnelling, which was calculated again with the walls' scattering added to the modes' widths. Of the heat in those grains, tunnelling aside, half is carried below 94 cm⁻¹ and nine tenths below 341, and the lowest three branches carry 40%. With tunnelling, the conductivity within such a grain is 0.79 W/(m K) along a, 0.79 along b and 0.85 along c. Tunnelling isn't calculated again for the mean values without four-phonon scattering and with one isotope of each element, but is held at 0.70 W/(m K).", "By the fitted force constants, the lowest optical mode at Γ is 44 cm⁻¹, moving the atoms mostly perpendicular to c, with 91% of its kinetic energy on O (42% on O3 and 22% on O2); and the lowest mode of the waves that double the cell, at q = (1/2, 0, 1/2), is 31 cm⁻¹, moving the atoms mostly perpendicular to c, with 69% of its kinetic energy on O (21% on O2 and 20% on O3), 14% on S and 10% on Hf. Under 40 cm⁻¹ the fit can be off by tens of cm⁻¹, and can hide a weak instability. A mode can be low because its atoms are heavy, so these shares needn't show which atom is held most loosely.", "At 300 K its phonons are strongly damped. Heat then also shifts their frequencies, which is left out, and can change the value by a third or more. The widths and the four-phonon share may be too high, and the conductivity too low, since the crystal has stiff bonds, with phonons up to 1343 cm⁻¹, and where such bonds swing, as in a molecular ion, this method can overstate four-phonon scattering.", "A separate calculation of its harmonic spectrum, by frozen waves, found no imaginary mode at its own wavevectors."]}, "run_times": {"this_property": ["Drawing of randomly displaced supercells: 3 s on 4 vCPUs (Intel Xeon).", "r²SCAN+U single point, 52 runs (spin-polarised): from 18 s (102 atoms, 2 k-points) to 97 s (170 atoms, 4 k-points) on 16 vCPUs, summing to 38 min.", "PBEsol+U single point (34 atoms, 25 k-points, spin-polarised): 33 s on 4 vCPUs (AMD EPYC).", "PBEsol+U single point (34 atoms, 108 k-points, spin-polarised): 32 s on 16 vCPUs (AMD EPYC).", "PBEsol+U relaxation (34 atoms, 25 k-points, spin-polarised, 7 steps): 29 s on 16 vCPUs (AMD EPYC).", "PBEsol+U single point with band energies, 3 runs (34 atoms, 108 k-points, spin-polarised): from 42 s (bands at 15 k-points) to 87 s (bands at 46 k-points) on 16 vCPUs (AMD EPYC), summing to 3.0 min.", "PBEsol+U DFPT permittivity and Born charges with their ground state (34 atoms, 25 k-points, further k-points of its own for the field's response, spin-polarised): 55 s on 16 vCPUs (AMD EPYC).", "phono3py and FourPhonon, phonon Boltzmann transport with three-phonon scattering and randomly sampled four-phonon processes, after a fit of force constants to given forces (34 atoms, 225 three-phonon q-points): 12 min on 16 vCPUs (AMD EPYC).", "Together these used 15 vCPU-hours."]}}